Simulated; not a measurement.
{"formula": "KH", "space_group": "Fm-3m", "property": "relaxed structure and ground state", "method": {"name": "r²SCAN+D3", "program": "dft", "in_general": "The crystal is relaxed with density functional theory in a plane-wave PAW code, using r²SCAN+D3, with spin. That is r²SCAN, a meta-GGA functional, with the D3(BJ) correction for dispersion forces. DFT starts from a learned potential's guess (PET-MAD or PET-OMat) where that lies near the starting structure, and from the starting structure too where the guess goes far. A few collinear magnetic orders are tried wherever a moment survives, and the relaxation keeps the starting symmetry unless such an order lowers it. All this is at 0 K, for perfectly ordered crystals, without zero-point energy, spin–orbit coupling or a Hubbard U. D3 adds an attraction between pairs of atoms, whose strength goes by their elements and their numbers of neighbours. It is used with Becke–Johnson damping and without its three-body term. D4 has one, but its pair terms differ too, since they depend on charges and have other fitted numbers. In the binding between layers, chains or molecules, that difference outweighed the triples in about half of 38 crystals that we compared. For some elements the pairs' strength can change abruptly with the number of neighbours, which put steps of up to 75 meV per atom in the energies of their measured crystals as we scaled the cells. Such steps turned up with Cr, Mn, Fe, Co, Ni, Ge, Mo, Tc, Ru, Pd, In, Sn, W, Re, Tl and Pb, though seldom with some of them."}, "structure": {"cell": {"a": 5.602}, "sites": [["K", "4a", 0, 0, 0], ["H", "4b", 0.5, 0.5, 0.5]], "relaxed_in": "r²SCAN+D3", "starting_structure": "a measured one from the Crystallography Open Database", "before_relaxation": {"space_group": "Fm-3m", "cell": {"a": 5.7}, "sites": [["K", "4a", 0, 0, 0], ["H", "4b", 0.5, 0.5, 0.5]]}}, "values": {"volume_Å3_per_atom": 21.98, "density_g_per_cm3": 1.51, "formation_energy_eV_per_atom": -0.326, "band_gap_eV": 3.88, "least_direct_gap_eV": 3.88, "magnetic_order": "none"}, "measured": ["Measured at an unlisted temperature: a = 5.700 Å (Wyckoff, Crystal Structures, volume 1, 1963; COD 9008653). The relaxed volume is 5.1% smaller."], "notes_on_the_results": {"notes": ["Relaxed KH: space group Fm-3m, 2 atoms in the primitive cell, 21.98 Å³ per atom, 1.51 g/cm³", "Neighbours: K has 6 H at 2.80 Å [KH₆ octahedron]. H has 6 K at 2.80 Å. The shortest K–K distance is 3.96 Å.", "Formation energy: −0.326 eV per atom, from bcc K (space group Im-3m) and H₂ molecules.", "Magnetism: no moments survive from a start with parallel spins.", "Band gap (r²SCAN+D3): 3.88 eV, direct, at L."]}, "run_times": {"this_calculation": ["r²SCAN+D3 single point (2 atoms, 6×6×6 k-mesh, spin-polarised): 3 s on 4 vCPUs (AMD EPYC).", "r²SCAN+D3 relaxation, 2 runs (2 atoms): 3 s (6×6×6 k-mesh, 4 steps) and 3 s (1,024 k-points, 2 steps) on 4 vCPUs (AMD EPYC).", "r²SCAN+D3 single point with band energies, 3 runs (2 atoms, 6×6×6 k-mesh): from 2 s (bands at 68 k-points) to 5 s (bands at 22 k-points) on 4 vCPUs, summing to 10 s.", "s-dftd3, D3 dispersion energies at several volumes (2 atoms): 1 s on 4 vCPUs (AMD EPYC).", "Together these used 80 vCPU-seconds."]}}